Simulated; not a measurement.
{"formula": "Ti2RhPd2", "space_group": "Cmcm", "property": "orbital make-up of the electronic states", "method": {"name": "r²SCAN, with Löwdin's projections of the states", "program": "our DFT code", "known_error": "In our tests on 61 crystals, our DFT code and VASP agreed within 0.05 eV on a centre and 1 point on a share nine times in ten, but another choice of orbitals often changes a share by 10 to 60% of itself, and typically moves a centre by 0.1 eV, or by 0.3 for an early metal's d and 0.7 for a metal's p."}, "notes": ["Our DFT code projects the states on free atoms' orbitals, made orthogonal by Löwdin's method, and our own script averages over energy, so counts and shares are approximate.", "A shell's centre is the mean energy of the middle 80% of its filled states, over all its element's atoms, and its marks are the means around their 10% and 90% points. Its count includes its share of the bonds, so a formally empty shell has one too.", "Energies are from the Fermi level, and states are counted down to −12 eV, or −17 for Ti 3d. A shell may have gaps between its marks, so its centre is a mean and needn't be a level. Weight in a distant band can pull a mark far out, and the centre too.", "Densities of states are of both spins, and are converged to about 5%, except beside narrow peaks and in dips. Those at the Fermi level are averaged over about 0.1 eV, so beside a steep edge they take in its tail.", "The rest of the states lies in shells that aren't named, such as most elements' outer s, or in no orbital, as between the atoms. Most metals' empty p shells aren't projected on, so their neighbours' counts and shares take in part of that weight."], "values": {"filled_shells": {"Ti 3d": {"electrons_per_atom": 2.7, "centre_eV": -2.62, "lower_mark_eV": -4.9, "upper_mark_eV": -0.4}, "Rh 4d": {"electrons_per_atom": 8.3, "centre_eV": -3.24, "lower_mark_eV": -4.7, "upper_mark_eV": -1.6}, "Pd 4d": {"electrons_per_atom": 9.2, "centre_eV": -3.73, "lower_mark_eV": -5.2, "upper_mark_eV": -1.9}}, "states_at_the_fermi_level_per_eV_per_atom": 0.61, "mean_states_per_eV_per_atom_in_ranges_from_the_fermi_level": {"−1.5 to 0 eV": 0.53, "−0.3 to 0 eV": 0.59, "0 to 0.3 eV": 0.81, "0 to 1.5 eV": 1.29}, "shares_at_the_fermi_level_percent": {"Ti 3d": 49, "Rh 4d": 23, "Pd 4d": 9, "the rest": 20}, "states_at_the_fermi_level_per_eV_per_atom_of_its_element": {"Ti 3d": 0.75, "Rh 4d": 0.7, "Pd 4d": 0.13}}, "structure": {"cell": {"a": 14.6, "b": 4.541, "c": 4.541}, "sites": [["Ti", "8g", 0.1053, 0.2494, 0.25], ["Rh", "4c", 0, 0.7483, 0.25], ["Pd", "8g", 0.1936, 0.7491, 0.25]], "relaxed_in": "r²SCAN", "starting_structure": "a calculated one, made by putting other elements into a structure from the Materials Project or the Crystallography Open Database and relaxing it with the learned potential PET-OMat"}, "ground_state": {"method": "r²SCAN", "program": "our DFT code", "energy_above_hull_meV_per_atom": 14, "magnetic_order": "none"}, "notes_on_the_results": {"notes": ["Within 1.5 eV of the Fermi level the density of states, per eV and atom and averaged over about 0.1 eV, is highest (1.68) at +1.00 eV. Within 1.5 eV of the Fermi level it is lowest (0.41) at −1.00 eV.", "The remaining notes are on the crystal's structure and ground state.", "The crystal's structure is within 0.1 Å of space group I4/mmm."]}, "run_times": {"this_property": ["Our DFT code, r²SCAN single point with density of states (10 atoms, 8×8×8 k-mesh, 15×15×15 k-mesh for the density of states): 37 s on 16 vCPUs (AMD EPYC)."]}}